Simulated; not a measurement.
{"formula": "BaAgRhF6", "space_group": "P312", "property": "piezoelectric response", "method": {"name": "r²SCAN, from the Berry phases and stresses of strained cells, the Born charges and the vibrations at Γ, at 0 K", "program": "dft", "known_error": "In our tests of r²SCAN on three crystals like wurtzite, d₃₃ was 2 to 20% from the measured one, and a soft crystal's coefficients, or those whose electrons' and atoms' parts largely cancel, can be much further off."}, "notes": ["The remaining notes are on the crystal's structure and ground state.", "r²SCAN puts Cu's and Ag's filled d levels too high, so such a compound's gap is typically 1 to 2 eV too narrow, and can close."], "structure": {"cell": {"a": 5.883, "c": 5.257}, "sites": [["Ag", "1a", 0, 0, 0], ["Ba", "1d", "1/3", "2/3", 0.5], ["Rh", "1e", "2/3", "1/3", 0], ["F", "6l", 0.389, 0.0548, 0.7859]], "relaxed_in": "r²SCAN", "starting_structure": "a calculated one from the Alexandria database"}, "values": {"largest_longitudinal_e_C_per_m2": null, "largest_longitudinal_d_pC_per_N": null, "largest_shear_d_pC_per_N": null, "size_of_hydrostatic_d_pC_per_N": null, "largest_longitudinal_g_mV_m_per_N": null, "largest_thickness_coupling_k2_percent": null, "largest_shear_thickness_coupling_k2_percent": null, "largest_clamped_film_e31f_C_per_m2": null, "largest_harvesting_figure_GPa": null, "e_C_per_m2": null, "d_pC_per_N": null}, "ground_state": {"method": "r²SCAN", "program": "dft", "energy_above_hull_meV_per_atom": 59, "magnetic_order": "none"}, "notes_on_the_results": {"notes": ["No reliable coefficients were found. A vibration at Γ is imaginary, at 44i cm⁻¹, so in r²SCAN the crystal would distort, unless zero-point motion or heat holds it. The response to a strain is given only at a minimum. That vibration's kinetic energy is 53% F, 25% Ag and 14% Rh. Moving the atoms along the vibration at 44i cm⁻¹ would lower the space group to P3."]}, "run_times": {"this_property": ["r²SCAN DFPT Γ-point phonons, permittivity and Born charges with their ground state (9 atoms, 5×5×5 k-mesh, further k-points of its own for the field's response): 26 s on 16 vCPUs (AMD EPYC)."]}}